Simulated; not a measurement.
{"material": "amorphous Al₀.₇Y₀.₃O₁.₅ on monolayer WSe₂", "family": "amorphous insulators on monolayer channels", "design": {"channel": "WSe2", "host": "Al", "guest": "Y", "share": 0.3, "nitrogen": 0}, "what": "one cell of amorphous Al₀.₇Y₀.₃O₁.₅", "formula": "Al32Y14O69", "method": "Quenched from the melt with the learned potential PET-MAD, which also gave the vibrations, and relaxed with its cell in r²SCAN (our DFT code). The gap with vibrations is from one snapshot, so its difference from the gap at rest is noisy. A gap is at Γ. It passes over one filled level for every 20 anions, and up to as many empty ones that are spread over fewer than ten atoms. Our DFT code is version 0.2.0, and VASP is version 6.6.1, in our patched build r10. PET-MAD gives forces in two ways, as the gradient of its energy and by a quicker direct prediction, which needn't agree with it. This cell was quenched with the gradient, and the glasses in the method's own check against measurements with the direct forces. The optical permittivity is from r²SCAN in VASP.", "check_against_measurements": {"summary": "This method failed its check, against 20 barriers for holes by photoemission on MoS₂ and WS₂ of one or more layers. A change of insulator was 1.31 eV off (root mean square), where 0.5 was allowed and predicting no change gives 1.28. The values were 1.0 eV off, and the worst, one each of TiO₂ and ZnO, 2.5 eV. Three changes of channel on silica were 0.95 eV off, against 0.57. Six conduction edges by internal photoemission were from 0.4 eV too low to 1.4 eV too high. These figures are from before hydrogen was tethered to the anions in the melt. The channel's gap, which the barrier for electrons subtracts, is unchecked, as are the density, the permittivity and the bonds.", "properties": {}}, "caveats": ["By our own rule, a cell is partly crystallised if its cations' strongest Bragg peak is over half a perfect crystal's. Glassy ones have 0.15 to 0.4 of it, and some lie between.", "The hybrid's gaps of these glasses can miss those of real films by about 2 eV either way. Silica's is 9.9 eV against a measured 8.9 (Afanas'ev and Stesmans, 2000)."], "quench_ps": 14.1, "partly_crystallised": false, "density_g_cm3": 3.788, "optical_permittivity_zz": 3.056, "gap_ev": {"r2scan": 4.493, "hse06": 5.536, "dielectric_dependent_pbe0": 7.018, "dielectric_dependent_pbe0_with_vibrations": 6.801}, "cations": {"Al": {"anions_around": 4.594, "median_bond_angstrom": 1.793}, "Y": {"anions_around": 6.643, "median_bond_angstrom": 2.308}}, "largest_force_left_ev_angstrom": 0.05, "structure_from_learned_potential": {"lattice_angstrom": [[11.224, 0.0, 0.0], [0.0, 11.224, 0.0], [0.0, 0.0, 11.224]], "sites_fractional": [["O", 0.1763, 0.1095, 0.7698], ["Al", 0.8882, 0.4067, 0.8478], ["O", 0.135, 0.0303, 0.511], ["O", 0.0046, 0.3557, 0.4995], ["Al", 0.7653, 0.9688, 0.62], ["O", 0.4358, 0.1515, 0.2267], ["Y", 0.4414, 0.9648, 0.1688], ["Y", 0.496, 0.7716, 0.5222], ["Al", 0.9108, 0.7895, 0.0244], ["O", 0.2937, 0.3286, 0.8782], ["O", 0.0048, 0.1867, 0.6644], ["Al", 0.0801, 0.217, 0.1683], ["O", 0.1312, 0.3482, 0.0987], ["Y", 0.3204, 0.2417, 0.064], ["O", 0.6565, 0.2496, 0.124], ["Y", 0.5413, 0.6303, 0.9848], ["Al", 0.2848, 0.7538, 0.3174], ["Al", 0.0581, 0.0912, 0.3853], ["O", 0.6397, 0.787, 0.9124], ["Y", 0.1671, 0.714, 0.9722], ["O", 0.439, 0.8095, 0.331], ["O", 0.7539, 0.3333, 0.8855], ["O", 0.9792, 0.7482, 0.8921], ["O", 0.0321, 0.331, 0.862], ["O", 0.6921, 0.0925, 0.8518], ["Y", 0.1863, 0.8417, 0.575], ["O", 0.3956, 0.0627, 0.0003], ["O", 0.1408, 0.5415, 0.8801], ["Al", 0.3171, 0.5556, 0.5282], ["O", 0.7673, 0.9559, 0.464], ["O", 0.3837, 0.9281, 0.5834], ["Al", 0.8021, 0.5384, 0.103], ["O", 0.8431, 0.3547, 0.6877], ["O", 0.6207, 0.8979, 0.6485], ["O", 0.7443, 0.8997, 0.2156], ["O", 0.0501, 0.985, 0.27], ["O", 0.0956, 0.466, 0.3245], ["Al", 0.5708, 0.2259, 0.2543], ["Y", 0.2925, 0.9787, 0.8496], ["O", 0.4685, 0.343, 0.679], ["O", 0.4845, 0.5616, 0.5205], ["Al", 0.8021, 0.5222, 0.6543], ["Al", 0.1553, 0.3752, 0.4494], ["O", 0.6611, 0.4887, 0.0479], ["Al", 0.0224, 0.8299, 0.2835], ["Al", 0.5003, 0.0096, 0.6445], ["Y", 0.1701, 0.4281, 0.74], ["O", 0.5547, 0.776, 0.1282], ["O", 0.7961, 0.6969, 0.0794], ["O", 0.3019, 0.6042, 0.2699], ["O", 0.2637, 0.8722, 0.2015], ["Al", 0.0703, 0.46, 0.9992], ["O", 0.9109, 0.4744, 0.0016], ["O", 0.8375, 0.5501, 0.5047], ["Al", 0.551, 0.7163, 0.2705], ["Al", 0.5471, 0.0831, 0.9267], ["O", 0.5153, 0.6968, 0.7209], ["O", 0.3631, 0.6844, 0.9344], ["O", 0.0296, 0.8182, 0.1256], ["O", 0.1729, 0.1105, 0.106], ["Al", 0.4152, 0.4709, 0.295], ["Al", 0.3619, 0.6851, 0.7794], ["O", 0.2277, 0.265, 0.5616], ["Al", 0.0344, 0.1769, 0.8198], ["Al", 0.1464, 0.9529, 0.1262], ["O", 0.7705, 0.6851, 0.7055], ["O", 0.6076, 0.9988, 0.0537], ["O", 0.6542, 0.7341, 0.3899], ["O", 0.2576, 0.7992, 0.7569], ["Y", 0.0102, 0.6146, 0.4629], ["O", 0.8338, 0.9084, 0.7447], ["Y", 0.6726, 0.4934, 0.4135], ["O", 0.1204, 0.226, 0.3255], ["Al", 0.4365, 0.3544, 0.8341], ["Al", 0.6847, 0.8493, 0.0635], ["O", 0.134, 0.77, 0.3755], ["Y", 0.9165, 0.3437, 0.3227], ["O", 0.1189, 0.5763, 0.1015], ["O", 0.9421, 0.0963, 0.9062], ["O", 0.339, 0.5509, 0.6946], ["Al", 0.6567, 0.7786, 0.7586], ["O", 0.3208, 0.4256, 0.4234], ["Al", 0.8243, 0.0071, 0.8672], ["Al", 0.512, 0.518, 0.6798], ["O", 0.5278, 0.2585, 0.9244], ["Al", 0.9285, 0.7064, 0.7491], ["O", 0.8222, 0.9201, 0.0019], ["Al", 0.8994, 0.2611, 0.5702], ["O", 0.767, 0.3003, 0.4586], ["O", 0.1813, 0.9092, 0.9801], ["O", 0.5395, 0.5636, 0.2681], ["O", 0.0229, 0.7373, 0.6244], ["Al", 0.7688, 0.8392, 0.357], ["O", 0.9053, 0.7657, 0.3583], ["O", 0.5287, 0.347, 0.3493], ["Al", 0.1987, 0.4928, 0.2046], ["O", 0.1638, 0.5108, 0.5528], ["O", 0.5124, 0.4909, 0.8449], ["O", 0.6558, 0.4697, 0.6393], ["O", 0.3384, 0.405, 0.1755], ["Y", 0.779, 0.0856, 0.1419], ["O", 0.5461, 0.1341, 0.5656], ["O", 0.8071, 0.4881, 0.2526], ["Al", 0.6511, 0.341, 0.9988], ["O", 0.4716, 0.0413, 0.7916], ["O", 0.9181, 0.145, 0.4275], ["Al", 0.7581, 0.1288, 0.445], ["O", 0.3079, 0.7104, 0.495], ["O", 0.7785, 0.1274, 0.6103], ["O", 0.9235, 0.5411, 0.76], ["Y", 0.6711, 0.2588, 0.7175], ["O", 0.6762, 0.1251, 0.3126], ["Y", 0.4217, 0.2671, 0.505], ["Al", 0.1469, 0.1438, 0.6177], ["O", 0.9262, 0.2103, 0.1753]]}, "structure_after_r2scan": {"lattice_angstrom": [[11.483, 0.061, 0.002], [0.061, 10.929, 0.115], [0.002, 0.115, 11.222]], "sites_fractional": [["O", 0.1752, 0.109, 0.7723], ["Al", 0.8885, 0.4087, 0.8486], ["O", 0.1307, 0.0259, 0.5149], ["O", 0.0033, 0.3664, 0.4979], ["Al", 0.7697, 0.9622, 0.6211], ["O", 0.4415, 0.1488, 0.2258], ["Y", 0.4424, 0.9606, 0.167], ["Y", 0.4928, 0.7771, 0.5198], ["Al", 0.9127, 0.7917, 0.0258], ["O", 0.2996, 0.323, 0.8787], ["O", 0.0081, 0.1902, 0.664], ["Al", 0.0807, 0.217, 0.1707], ["O", 0.1332, 0.3503, 0.0995], ["Y", 0.32, 0.239, 0.0669], ["O", 0.6562, 0.2523, 0.125], ["Y", 0.5309, 0.6281, 0.9939], ["Al", 0.283, 0.754, 0.3209], ["Al", 0.0558, 0.0887, 0.388], ["O", 0.6335, 0.7821, 0.9139], ["Y", 0.1635, 0.7172, 0.9612], ["O", 0.4385, 0.8082, 0.3293], ["O", 0.7576, 0.332, 0.8859], ["O", 0.9771, 0.7527, 0.8922], ["O", 0.0322, 0.3321, 0.8627], ["O", 0.6927, 0.0867, 0.8452], ["Y", 0.1747, 0.8333, 0.5757], ["O", 0.3983, 0.0604, 0.9989], ["O", 0.1394, 0.54, 0.8749], ["Al", 0.3173, 0.5553, 0.5272], ["O", 0.7711, 0.9513, 0.4657], ["O", 0.3932, 0.9394, 0.5816], ["Al", 0.8009, 0.5382, 0.1006], ["O", 0.844, 0.3574, 0.6875], ["O", 0.6255, 0.8993, 0.6533], ["O", 0.7449, 0.8993, 0.2158], ["O", 0.0507, 0.9841, 0.2725], ["O", 0.0979, 0.4695, 0.3219], ["Al", 0.5725, 0.2242, 0.2554], ["Y", 0.2991, 0.9782, 0.8479], ["O", 0.4675, 0.3417, 0.678], ["O", 0.4811, 0.5614, 0.5191], ["Al", 0.7962, 0.5278, 0.6568], ["Al", 0.1547, 0.3753, 0.4481], ["O", 0.6641, 0.4922, 0.0423], ["Al", 0.0217, 0.8257, 0.2835], ["Al", 0.5092, 0.0139, 0.6467], ["Y", 0.1775, 0.4215, 0.7415], ["O", 0.5576, 0.7766, 0.1298], ["O", 0.7983, 0.7002, 0.0802], ["O", 0.3026, 0.6042, 0.268], ["O", 0.2636, 0.874, 0.2061], ["Al", 0.0687, 0.4617, 0.9977], ["O", 0.9123, 0.4741, 0.0046], ["O", 0.8298, 0.5547, 0.5061], ["Al", 0.5508, 0.715, 0.2726], ["Al", 0.5504, 0.0819, 0.9253], ["O", 0.5077, 0.6983, 0.7179], ["O", 0.3598, 0.6875, 0.9336], ["O", 0.0299, 0.8219, 0.1244], ["O", 0.175, 0.1113, 0.1093], ["Al", 0.4131, 0.4699, 0.2951], ["Al", 0.3601, 0.6822, 0.7789], ["O", 0.2266, 0.2623, 0.5613], ["Al", 0.0348, 0.1754, 0.8202], ["Al", 0.1486, 0.9512, 0.1268], ["O", 0.7606, 0.6912, 0.7028], ["O", 0.6094, 0.9997, 0.0535], ["O", 0.6523, 0.7321, 0.3898], ["O", 0.2549, 0.798, 0.7531], ["Y", 0.0038, 0.6067, 0.4685], ["O", 0.8486, 0.9041, 0.7429], ["Y", 0.6725, 0.4909, 0.4144], ["O", 0.1185, 0.2265, 0.3287], ["Al", 0.4391, 0.3495, 0.8334], ["Al", 0.6873, 0.8462, 0.0637], ["O", 0.1312, 0.7626, 0.3764], ["Y", 0.9175, 0.3457, 0.3209], ["O", 0.1204, 0.5806, 0.0963], ["O", 0.9401, 0.0955, 0.9038], ["O", 0.3384, 0.5487, 0.6932], ["Al", 0.6432, 0.7718, 0.7605], ["O", 0.32, 0.4235, 0.4239], ["Al", 0.8261, 0.006, 0.8637], ["Al", 0.5093, 0.5157, 0.678], ["O", 0.535, 0.2565, 0.9229], ["Al", 0.9152, 0.7229, 0.7495], ["O", 0.8194, 0.9209, 0.0005], ["Al", 0.9015, 0.2652, 0.5706], ["O", 0.7705, 0.3041, 0.4601], ["O", 0.1864, 0.9132, 0.9798], ["O", 0.537, 0.5597, 0.2638], ["O", 0.0141, 0.7385, 0.6241], ["Al", 0.7695, 0.8345, 0.3571], ["O", 0.905, 0.7606, 0.3557], ["O", 0.5254, 0.3426, 0.3527], ["Al", 0.1996, 0.4948, 0.2017], ["O", 0.1667, 0.5117, 0.5536], ["O", 0.5081, 0.4915, 0.8456], ["O", 0.6534, 0.471, 0.643], ["O", 0.338, 0.4042, 0.1752], ["Y", 0.7791, 0.0874, 0.1415], ["O", 0.5592, 0.1403, 0.567], ["O", 0.8025, 0.488, 0.2516], ["Al", 0.6532, 0.3415, 0.995], ["O", 0.4739, 0.0449, 0.7917], ["O", 0.92, 0.1471, 0.4299], ["Al", 0.7623, 0.1297, 0.4471], ["O", 0.3083, 0.7157, 0.4927], ["O", 0.7854, 0.1247, 0.6119], ["O", 0.9111, 0.5499, 0.7647], ["Y", 0.6755, 0.2598, 0.7144], ["O", 0.6823, 0.1274, 0.3148], ["Y", 0.4195, 0.2602, 0.5058], ["Al", 0.1459, 0.1408, 0.6195], ["O", 0.9296, 0.2101, 0.1757]]}, "run_times": ["r²SCAN and HSE06 on the channel in our DFT code, 2 runs (3 to 12 atoms): 24 to 45 s each on 16 vCPUs (AMD EPYC, Intel Xeon).", "melt and quench of the film with PET-MAD, 16 runs (147 atoms): 1,697 to 2,931 s each on 4 vCPUs (AMD EPYC).", "relaxation of the sheet on the film with PET-MAD and D3, 16 runs (183 atoms): 533 to 839 s each on 4 vCPUs (AMD EPYC).", "r²SCAN+rVV10 relaxation of the stack in our DFT code, 16 runs (183 atoms): 62 to 148 s each on 16 vCPUs (AMD EPYC, Intel Xeon).", "melt, quench and vibrations of the glass with PET-MAD, on its energy's gradient, 6 runs (115 atoms): 2,266 to 3,329 s each on 4 vCPUs (AMD EPYC, Intel Xeon).", "r²SCAN relaxation of the glass in our DFT code, 6 runs (115 atoms): 130 to 375 s each on 16 vCPUs (Intel Xeon).", "levels of the glass in our DFT code, once with HSE06 and twice with dielectric-dependent PBE0, 6 runs (115 atoms): 246 to 623 s each on 16 vCPUs (Intel Xeon)."]}